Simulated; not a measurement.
{"formula": "Cd2SnO4", "space_group": "Pbam", "property": "relaxed structure and ground state", "method": {"name": "PBE", "program": "dft", "in_general": "The crystal is relaxed with density functional theory in a plane-wave PAW code, using PBE, a GGA functional, with spin. DFT starts from a learned potential's guess (PET-MAD or PET-OMat) where that lies near the starting structure, and from the starting structure too where the guess goes far. A few collinear magnetic orders are tried wherever a moment survives, and the relaxation keeps the starting symmetry unless such an order lowers it. All this is at 0 K, for perfectly ordered crystals, without zero-point energy, spin–orbit coupling, a Hubbard U or long-range dispersion forces."}, "values": {"volume_Å3_per_atom": 13.21, "density_g_per_cm3": 7.32, "formation_energy_eV_per_atom": -1.303, "band_gap_eV": 0.42, "least_direct_gap_eV": 0.44, "magnetic_order": "none"}, "structure": {"cell": {"a": 5.646, "b": 10.109, "c": 3.241}, "sites": [["Cd", "4g", 0.0595, 0.3237, 0], ["Sn", "2b", 0, 0, 0.5], ["O", "4g", 0.2359, 0.0389, 0], ["O", "4h", 0.1345, 0.8083, 0.5]], "relaxed_in": "PBE", "starting_structure": "a measured one from the Crystallography Open Database", "before_relaxation": {"space_group": "Pbam", "cell": {"a": 5.546, "b": 9.888, "c": 3.193}, "sites": [["Cd", "4g", 0.058, 0.32, 0], ["Sn", "2b", 0, 0, 0.5], ["O", "4g", 0.21, 0.05, 0], ["O", "4h", 0.13, 0.81, 0.5]]}}, "measured": ["Measured at an unlisted temperature: a = 5.546 Å, b = 9.888 Å and c = 3.193 Å (Trömel, Zeitschrift für anorganische und allgemeine Chemie 371, 237, 1969; COD 1522049). The relaxed volume is 5.6% larger. In the measured cell, the relaxed fractional coordinates put every atom within 0.19 Å of its measured place."], "notes_on_the_results": {"notes": ["Relaxed Cd₂SnO₄: space group Pbam, 14 atoms in the primitive cell, 13.21 Å³ per atom, 7.32 g/cm³", "Neighbours: Cd has 6 O (1 at 2.29, 4 at 2.37 and 1 at 2.46 Å) [CdO₆ trigonal prism]. Sn has 6 O (2 at 2.08 and 4 at 2.13 Å) [SnO₆ octahedron, angles 81 to 99°]. O1 has 2 Sn at 2.13 Å and 2 Cd at 2.29 and 2.46 Å. O2 has 1 Sn at 2.08 Å and 4 Cd at 2.37 Å. The shortest Cd–Cd distance is 3.19 Å, Sn–Sn 3.24 Å and Cd–Sn 3.46 Å.", "DFT ends in this structure both from the starting structure and from a learned potential's guess.", "Formation energy: −1.303 eV per atom, from hcp Cd (space group P6_3/mmc), grey Sn (space group Fd-3m) and O₂ molecules.", "Magnetism: no moments survive from a start with parallel spins.", "Band gap (PBE): 0.42 eV, indirect, from the zone-boundary point k = (0, 0, 0.5) to Γ. The least direct gap is 0.44 eV, at Γ. Here k is in the reciprocal axes of the conventional cell."]}, "run_times": {"this_calculation": ["PBE single point, 5 runs (14 atoms): from 19 s (210 k-points) to 28 s (60 k-points, spin-polarised) on 4 vCPUs (Intel Xeon), summing to 2.0 min.", "PBE relaxation, 2 runs (14 atoms): 21 s (60 k-points, 5 steps) and 35 s (112 k-points, 7 steps) on 4 vCPUs (Intel Xeon).", "PBE single point with band energies (14 atoms, 112 k-points, bands at 147 k-points): 6 s on 16 vCPUs (AMD EPYC).", "PBE single point with band energies (14 atoms, 112 k-points, bands at 18 k-points): 15 s on 4 vCPUs (Intel Xeon).", "Together these used 15 vCPU-minutes."]}}